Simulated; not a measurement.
{"material": "amorphous SiO₂/largely crystalline HfO₂ with an oxide layer of 50% Al and 50% P", "family": "dipole layers between amorphous silica and largely crystalline hafnia", "design": {"dopant": "P", "codopant": "Al", "share": 50}, "added_cations_1e14_per_cm2": {"Al": 3.63, "P": 3.63}, "method": "Learned potentials made this structure. NEP89 quenched the two films, and PET-MAD relaxed them, and then, with every mass set to 25 u, melted the middle of the stack at 5000 K, held it at 3200 K for 4.5 ps, cooled it to 1400 K in 9 ps and then to 100 K, and relaxed it. r²SCAN at 500 eV (PAW, Γ point, dipole correction) then relaxed it for up to 12 steps, towards 0.12 eV/Å. Atoms tagged 0 stayed where the potentials put them, and those tagged 2 moved as one body. The undoped stacks' and crystalline oxides' values were calculated beforehand in the DFT code, with the same PAW files. A threshold shift is the vacuum step of a blank, which is the same stack with a layer of HfO₂, less this stack's. In trials with P alone, no chain of bonds joined the silica to the hafnia in 3 of 16 cells. The shift of such a cell is that of two separate faces with the oxide between them, and not of a bonded gate stack.", "check_against_measurements": "This method missed its check: for six elements, differences between mean shifts were 0.32 V off, where 0.25 was allowed and predicting no change gives 0.44. That supports a large change's direction, and not its size. The other quantities are unchecked. Measured with Al alone, in other stacks: +40 mV for each 10¹⁴/cm² (Suarez-Segovia et al., IEEE Electron Device Letters), and +0.12 V for 0.56 nm of its oxide (Zheng et al., IEEE Transactions on Electron Devices, 2022). No measured shift was compared for P.", "limits": "There is no silicon channel, gate metal or fixed charge, and the layer was put at the interface by hand. The potentials have no explicit long-range electrostatics. PET-MAD's energies favour large dipoles more than r²SCAN's do, so it probably exaggerates differences between layers. The slab's free faces can set its gap. The melt's height is fixed by an assumed volume for each oxide, which the added thickness mostly repeats.", "note": "This is one small glass. Its step scatters from glass to glass by 0.6 to 1.2 V, depending on the layer, so only the mean of many is a prediction. A state's shares are as the DFT code divides it among the atoms, and another division would give other shares.", "zero_of_the_shifts": "The blank only adds HfO₂ to HfO₂, which should shift nothing, yet its vacuum step lies 0.26 ± 0.05 V from that of the stack with no layer, for an unknown cause. So the zero of these shifts is unsure by about that much, and those from the blank were mostly more negative than the measured ones. This layer's mean shift is negative from the blank and positive from the stack with no layer, so the calculation doesn't show which way it moves a threshold.", "threshold_shift_of_all_cells_V": {"mean": -0.025, "standard_error": 0.11, "cells": 124, "mean_from_the_stack_with_no_layer": 0.246}, "r2SCAN": {"vacuum_step_hafnia_less_silica_eV": -0.856, "slab_gap_eV": 3.969, "highest_filled_state_shares": {"O": 0.96, "Si": 0.0, "Hf": 0.04, "P": 0.0, "Al": 0.0}, "lowest_empty_state_shares": {"O": 0.38, "Si": 0.0, "Hf": 0.61, "P": 0.0, "Al": 0.0}, "threshold_shift_V": -0.644, "largest_force_left_eV_per_angstrom": 0.12, "dopants": {"Al": {"effective_coordination_number": 4.01, "oxygen_bond_angstrom": 1.776, "share_of_its_oxygens_on_Si": 0.29, "share_of_its_oxygens_on_Hf": 0.43}, "P": {"effective_coordination_number": 3.97, "oxygen_bond_angstrom": 1.534, "share_of_its_oxygens_on_Si": 0.31, "share_of_its_oxygens_on_Hf": 0.5}}, "Si_O_Si_bridges": 41, "oxygens_on_one_Si": 14, "O_O_bonds": 0}, "structure_from_the_learned_potentials": {"cell_angstrom": [10.5, 10.5, 30.0], "elements": "O Si O O O O Si O O O Si O O O Si O O Si O Si O Si O O O Si O Si Si O Si Si O O O O Si O O O O O Si O O O O O Si Si Si Si O O O O O O O O Si O O Si Si Si O O Si O Si O O Hf O Hf Hf Hf Hf O Hf O Hf Hf O O Hf O Hf O Hf O Hf O O Hf O O O Hf O Hf O O O O O O O O O O Hf O O O O O O O O O O O Hf Hf Hf O Hf O O Hf O O O O Hf O Hf O Hf O O O O P O O Al O Al O O O O P O O P P O O Al O O Al O O", "tags": "010100001001101001000101011101000010001111011110110101011011111010010011112211221221121212112222111112212221122121222111122212211112121112222121111111111111111111111111", "positions_angstrom": [[2.121, 7.28, 5.484], [6.675, 8.522, 10.173], [10.264, 1.556, 8.219], [3.158, 7.226, 16.005], [2.691, 8.242, 7.973], [8.355, 8.876, 7.038], [4.831, 10.38, 6.368], [0.05, 10.174, 6.258], [7.131, 1.524, 14.292], [6.27, 8.581, 8.606], [0.687, 0.964, 6.995], [1.41, 1.257, 12.039], [1.545, 2.83, 10.079], [10.127, 7.461, 5.855], [0.616, 0.315, 13.005], [0.096, 8.623, 8.271], [5.405, 4.219, 6.634], [5.981, 5.556, 10.324], [1.073, 3.748, 7.824], [0.381, 2.865, 8.978], [3.674, 9.359, 5.789], [8.677, 4.045, 10.913], [3.021, 3.514, 5.961], [8.132, 9.08, 10.687], [0.8, 4.905, 5.5], [2.335, 6.296, 13.529], [7.582, 9.226, 15.778], [6.784, 2.258, 15.693], [0.868, 6.426, 6.068], [4.838, 5.274, 11.378], [1.425, 3.586, 6.248], [3.498, 0.993, 8.59], [4.831, 1.484, 5.893], [4.603, 10.494, 7.96], [5.884, 3.554, 13.28], [6.742, 6.724, 6.877], [9.913, 8.779, 6.808], [4.023, 2.496, 8.192], [3.304, 0.952, 10.19], [9.672, 5.314, 11.314], [6.088, 1.171, 12.046], [7.26, 4.549, 10.339], [6.857, 8.356, 7.12], [1.568, 5.857, 12.212], [10.226, 7.812, 11.828], [9.531, 3.362, 9.734], [6.648, 6.997, 10.644], [1.055, 6.288, 7.686], [0.354, 6.437, 11.296], [7.116, 8.521, 14.392], [1.317, 7.613, 8.576], [9.063, 8.899, 12.008], [0.813, 2.128, 5.845], [9.743, 10.343, 12.345], [2.126, 0.716, 7.738], [3.814, 10.136, 12.633], [3.372, 2.949, 12.05], [6.137, 9.443, 6.124], [8.218, 2.966, 12.109], [1.232, 6.979, 10.042], [5.46, 10.205, 12.315], [1.164, 6.124, 14.665], [3.044, 9.15, 18.169], [5.452, 5.758, 7.247], [6.876, 2.359, 12.882], [3.242, 7.932, 6.456], [4.287, 6.706, 6.64], [5.559, 9.389, 10.944], [4.372, 2.923, 6.649], [5.309, 5.519, 8.854], [2.481, 2.039, 11.119], [8.322, 8.422, 13.333], [6.27, 9.838, 18.552], [7.852, 8.894, 17.709], [2.581, 3.454, 22.495], [4.331, 4.868, 22.981], [1.181, 6.0, 19.146], [9.707, 3.775, 20.323], [4.33, 10.116, 22.994], [6.085, 5.98, 22.701], [6.07, 8.867, 20.463], [9.58, 3.451, 22.499], [0.83, 4.866, 22.981], [2.589, 9.396, 20.043], [4.418, 9.881, 20.866], [2.58, 0.728, 22.698], [9.668, 0.375, 20.28], [4.33, 8.742, 24.466], [7.702, 5.864, 19.252], [7.827, 3.493, 24.454], [4.623, 3.7, 17.663], [2.808, 3.275, 18.625], [9.582, 2.2, 24.083], [2.58, 8.702, 22.511], [4.327, 3.496, 24.452], [0.832, 10.114, 22.994], [7.91, 4.442, 17.82], [6.637, 7.004, 14.683], [1.111, 9.756, 16.247], [9.118, 2.962, 17.195], [6.009, 9.424, 13.609], [7.833, 4.866, 22.984], [0.83, 6.3, 24.512], [7.621, 10.49, 20.76], [4.331, 1.057, 24.511], [6.078, 3.456, 22.497], [6.078, 8.704, 22.511], [1.504, 7.626, 19.941], [7.898, 4.615, 20.828], [0.831, 1.056, 24.513], [0.834, 3.495, 24.452], [5.414, 2.438, 19.048], [2.581, 7.447, 24.09], [5.629, 5.259, 18.972], [7.836, 6.3, 24.515], [9.58, 0.723, 22.703], [6.083, 0.729, 22.701], [7.584, 7.821, 19.688], [9.689, 5.727, 19.42], [5.282, 2.522, 16.17], [1.06, 4.6, 20.74], [9.582, 5.978, 22.697], [9.579, 8.7, 22.51], [4.331, 6.302, 24.51], [6.855, 1.239, 19.028], [7.829, 10.114, 22.996], [6.081, 2.204, 24.082], [9.258, 9.94, 18.592], [2.301, 2.635, 20.47], [8.672, 2.166, 19.301], [3.123, 7.739, 13.292], [2.582, 2.205, 24.08], [2.647, 0.904, 19.846], [2.58, 5.981, 22.696], [7.451, 1.562, 17.062], [9.975, 1.179, 16.64], [7.314, 5.606, 15.919], [7.831, 1.055, 24.516], [9.582, 7.447, 24.09], [0.831, 8.742, 24.466], [6.083, 7.449, 24.092], [1.868, 1.684, 16.464], [7.826, 8.74, 24.468], [0.75, 9.951, 20.877], [9.325, 5.969, 15.396], [4.414, 5.847, 19.756], [0.367, 2.058, 20.603], [0.498, 0.986, 14.473], [2.719, 8.819, 16.525], [0.296, 4.035, 15.918], [3.793, 5.678, 15.74], [2.985, 4.273, 16.425], [7.81, 3.561, 15.553], [0.703, 6.219, 17.107], [3.287, 5.872, 18.726], [3.016, 9.256, 13.613], [4.796, 7.248, 20.243], [5.37, 5.206, 16.351], [0.776, 0.719, 16.003], [0.229, 5.597, 15.798], [4.08, 4.843, 20.842], [3.566, 5.289, 13.916], [4.412, 4.194, 12.626], [1.524, 9.476, 13.287], [3.393, 9.629, 15.017], [1.684, 3.32, 17.172], [0.226, 3.522, 18.316], [7.643, 6.93, 17.37]]}, "structure_after_r2SCAN": {"cell_angstrom": [10.5, 10.5, 30.0], "elements": "O Si O O O O Si O O O Si O O O Si O O Si O Si O Si O O O Si O Si Si O Si Si O O O O Si O O O O O Si O O O O O Si Si Si Si O O O O O O O O Si O O Si Si Si O O Si O Si O O Hf O Hf Hf Hf Hf O Hf O Hf Hf O O Hf O Hf O Hf O Hf O O Hf O O O Hf O Hf O O O O O O O O O O Hf O O O O O O O O O O O Hf Hf Hf O Hf O O Hf O O O O Hf O Hf O Hf O O O O P O O Al O Al O O O O P O O P P O O Al O O Al O O", "tags": "010100001001101001000101011101000010001111011110110101011011111010010011112211221221121212112222111112212221122121222111122212211112121112222121111111111111111111111111", "positions_angstrom": [[2.121, 7.28, 5.484], [6.722, 8.53, 10.167], [10.264, 1.556, 8.219], [3.272, 7.338, 16.066], [2.691, 8.242, 7.973], [8.355, 8.876, 7.038], [4.831, 10.38, 6.368], [0.05, 10.174, 6.258], [7.204, 1.598, 14.329], [6.27, 8.581, 8.606], [0.687, 0.964, 6.995], [1.522, 1.308, 12.125], [1.529, 2.808, 10.09], [10.127, 7.461, 5.855], [0.668, 0.354, 13.025], [0.096, 8.623, 8.271], [5.405, 4.219, 6.634], [6.012, 5.577, 10.313], [1.073, 3.748, 7.824], [0.381, 2.865, 8.978], [3.674, 9.359, 5.789], [8.689, 4.054, 10.912], [3.021, 3.514, 5.961], [8.182, 9.108, 10.658], [0.8, 4.905, 5.5], [2.382, 6.34, 13.525], [7.634, 9.328, 15.818], [6.874, 2.351, 15.724], [0.868, 6.426, 6.068], [4.885, 5.348, 11.398], [1.425, 3.586, 6.248], [3.498, 0.993, 8.59], [4.831, 1.484, 5.893], [4.603, 10.494, 7.96], [5.907, 3.568, 13.269], [6.742, 6.724, 6.877], [9.913, 8.779, 6.808], [4.023, 2.496, 8.192], [3.322, 0.965, 10.192], [9.686, 5.32, 11.317], [6.141, 1.17, 12.079], [7.266, 4.538, 10.333], [6.857, 8.356, 7.12], [1.58, 5.891, 12.233], [10.219, 7.812, 11.865], [9.534, 3.381, 9.722], [6.734, 6.997, 10.605], [1.055, 6.288, 7.686], [0.358, 6.452, 11.31], [7.169, 8.623, 14.434], [1.317, 7.613, 8.576], [9.107, 8.961, 11.991], [0.813, 2.128, 5.845], [9.838, 10.396, 12.267], [2.126, 0.716, 7.738], [3.841, 10.149, 12.613], [3.423, 3.03, 11.989], [6.137, 9.443, 6.124], [8.248, 2.983, 12.114], [1.223, 7.001, 10.05], [5.495, 10.212, 12.344], [1.258, 6.231, 14.704], [3.188, 9.314, 18.195], [5.452, 5.758, 7.247], [6.913, 2.379, 12.9], [3.242, 7.932, 6.456], [4.287, 6.706, 6.64], [5.618, 9.369, 10.988], [4.372, 2.923, 6.649], [5.309, 5.519, 8.854], [2.52, 2.072, 11.12], [8.349, 8.6, 13.342], [6.378, 9.958, 18.608], [7.945, 9.01, 17.751], [2.695, 3.601, 22.546], [4.446, 5.015, 23.032], [1.262, 6.165, 19.172], [9.817, 3.916, 20.375], [4.445, 10.262, 23.045], [6.2, 6.127, 22.752], [6.184, 8.989, 20.516], [9.694, 3.597, 22.55], [0.945, 5.012, 23.032], [2.704, 9.568, 20.067], [4.532, 9.99, 20.911], [2.695, 0.875, 22.749], [9.777, 0.517, 20.328], [4.444, 8.888, 24.517], [7.794, 5.984, 19.282], [7.941, 3.639, 24.505], [4.719, 3.81, 17.688], [2.916, 3.361, 18.635], [9.696, 2.346, 24.134], [2.694, 8.849, 22.562], [4.442, 3.643, 24.503], [0.946, 10.26, 23.045], [8.01, 4.569, 17.834], [6.741, 7.09, 14.704], [1.216, 9.875, 16.312], [9.217, 3.076, 17.238], [5.999, 9.472, 13.677], [7.947, 5.013, 23.035], [0.945, 6.447, 24.563], [7.732, 10.61, 20.822], [4.446, 1.204, 24.562], [6.192, 3.602, 22.548], [6.193, 8.85, 22.562], [1.563, 7.812, 19.918], [8.007, 4.755, 20.876], [0.946, 1.202, 24.564], [0.948, 3.641, 24.503], [5.549, 2.582, 19.077], [2.696, 7.594, 24.141], [5.715, 5.372, 19.002], [7.951, 6.446, 24.566], [9.695, 0.87, 22.754], [6.197, 0.875, 22.752], [7.682, 7.936, 19.718], [9.775, 5.832, 19.438], [5.374, 2.631, 16.199], [1.172, 4.763, 20.772], [9.697, 6.125, 22.748], [9.694, 8.846, 22.561], [4.445, 6.448, 24.561], [6.962, 1.361, 19.066], [7.944, 10.26, 23.047], [6.196, 2.35, 24.133], [9.344, 10.067, 18.649], [2.415, 2.796, 20.518], [8.773, 2.306, 19.344], [3.17, 7.782, 13.3], [2.696, 2.351, 24.131], [2.78, 1.058, 19.926], [2.694, 6.127, 22.747], [7.54, 1.668, 17.103], [10.062, 1.287, 16.688], [7.41, 5.708, 15.954], [7.946, 1.201, 24.567], [9.697, 7.593, 24.141], [0.946, 8.888, 24.517], [6.197, 7.596, 24.143], [1.938, 1.82, 16.414], [7.941, 8.887, 24.519], [0.861, 10.105, 20.914], [9.407, 6.084, 15.398], [4.512, 5.959, 19.806], [0.488, 2.21, 20.65], [0.496, 1.01, 14.495], [2.826, 8.934, 16.565], [0.374, 4.159, 15.954], [3.884, 5.791, 15.757], [3.068, 4.408, 16.461], [7.896, 3.654, 15.574], [0.763, 6.361, 17.128], [3.367, 5.992, 18.8], [3.052, 9.298, 13.624], [4.908, 7.352, 20.299], [5.459, 5.311, 16.372], [0.848, 0.822, 16.024], [0.304, 5.717, 15.826], [4.189, 4.95, 20.891], [3.62, 5.346, 13.923], [4.454, 4.251, 12.628], [1.553, 9.503, 13.323], [3.446, 9.696, 15.012], [1.778, 3.433, 17.195], [0.334, 3.638, 18.346], [7.751, 7.042, 17.4]]}, "run_times": ["melt and quench of 2 cells with the learned potential PET-MAD, 64 runs (168 atoms): 2,604 to 7,128 s each on 4 vCPUs (AMD EPYC, Intel Xeon).", "r²SCAN relaxation, 127 runs (168 atoms): 114 to 1,436 s each on 16 vCPUs (AMD EPYC, Intel Xeon).", "HSE06 single point, 4 runs (168 atoms): 409 to 771 s each on 16 vCPUs (AMD EPYC, Intel Xeon)."]}